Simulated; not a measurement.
{"formula": "MgHf2O5", "space_group": "Cmcm", "property": "point defect", "of": {"defect": "Hf vacancy"}, "method": {"name": "r²SCAN supercell at one k-point, searched from several starting structures in PBEsol, corrected for its size, and set against HSE06's band edges", "program": "VASP 6.6.1, with our DFT code for the band edges and the permittivity, and pydefect 0.10.1 for the correction", "known_error": "This sort of defect wasn't checked systematically, but donors' levels deeper than 0.1 eV were 0.4 eV from measured ones on average, and anion vacancies' 0.6 eV, and localised holes were up to 0.8 eV too deep; formation energies were 0.5 eV off for Schottky and Frenkel pairs, nearly all in halides, and a like calculation of neutral oxygen vacancies was 0.8 eV off."}, "notes": ["Charges from +4 to −4 were calculated, in a supercell of 80 atoms whose images lie 10.3 Å apart. There, at one mean-value k-point, away from Γ, VASP relaxed 84 defect structures with PBEsol, and then, with r²SCAN, the best at each charge that the defect held. A relaxation stops, often at its first step in the second functional, once it is predicted to gain under 4 meV more in the first or 8 meV in the second, and that gain is counted. One that runs out of steps may have up to 50 meV left. The size correction (after Kumagai and Oba) uses a static permittivity of 11.0 to 13.0 by axis.", "At a charge of −2 or above, the vacancy's holes can bond the anions around it in many ways. So further starting structures brought those anions together, or moved one towards the empty site. The most promising new structures, if any, were also relaxed in r²SCAN, and count where it finds them clearly lower. A still lower one isn't ruled out.", "The remaining notes are on the crystal's structure and ground state.", "The gap in r²SCAN is typically 20 to 30% too narrow, by our tests."], "caution": "Some of these results are doubtful; see the notes after them.", "values": {"host_band_gap_eV": 6.45, "stable_charges": null, "transition_levels": [{"charges": "+2/+1", "above_valence_band_eV": 0.88, "below_conduction_band_eV": 5.58}, {"charges": "+1/0", "above_valence_band_eV": 1.29, "below_conduction_band_eV": 5.17}, {"charges": "0/-1", "above_valence_band_eV": 1.54, "below_conduction_band_eV": 4.91}, {"charges": "-1/-2", "above_valence_band_eV": null, "below_conduction_band_eV": null}, {"charges": "-2/-3", "above_valence_band_eV": null, "below_conduction_band_eV": null}, {"charges": "-3/-4", "above_valence_band_eV": 4.03, "below_conduction_band_eV": 2.42, "kind": "hole localised at the defect"}], "formation_energy_with_fermi_level_at_valence_band_top_eV": {"+4": 4.96, "+2": 4.78, "+1": 5.66, "0": 6.94, "-1": 8.48, "-2": null, "-3": 13.15, "-4": 17.19}, "formation_energy_with_fermi_level_in_mid_gap_eV": 3.48, "growth_for_these_energies": {"favours_the_defect": "most", "chemical_potentials_from_elements_at_0_K_eV": {"Hf": -9.21}, "in_equilibrium_with": ["the phases into which the crystal would decompose, in its place", "O₂ gas at 1000 K and 1 bar", "solid HfO₂ from the Materials Project"]}, "opposite_growth": {"chemical_potentials_from_elements_at_0_K_eV": {"Hf": -0.06}, "in_equilibrium_with": ["the phases into which the crystal would decompose, in its place", "solid HfO₂ from the Materials Project", "solid Hf₆O (structure by analogy)"], "adds_to_formation_energy_eV": 9.14}, "unpaired_electrons": {"+2": 2, "+1": 1, "0": 0, "-1": 1, "-2": 0, "-3": 1, "-4": 0}}, "structure": {"cell": {"a": 3.953, "b": 10.297, "c": 10.407}, "sites": [["Mg", "4c", 0, 0.1854, 0.25], ["Hf", "8f", 0, 0.1369, 0.5684], ["O", "4c", 0, 0.7717, 0.25], ["O", "8f", 0, 0.0491, 0.1136], ["O", "8f", 0, 0.3063, 0.0672]], "relaxed_in": "r²SCAN", "starting_structure": "a guess, made by putting other elements into another crystal's structure, and relaxing or resizing it with learned potentials"}, "ground_state": {"method": "r²SCAN", "program": "our DFT code", "energy_above_hull_meV_per_atom": 42, "magnetic_order": "none"}, "notes_on_the_results": {"notes": ["Aligned by the mean electrostatic potential, HSE06's valence-band top lies 0.73 eV below r²SCAN's, and its conduction-band bottom 0.25 eV above r²SCAN's, whose gap is 5.47 eV with the supercell's settings. These values leave out spin–orbit coupling, which hardly changes the ground state's gap. Unless it is said below, a deep level stays put while those edges move, so its depth changes by that edge's shift.", "The charges' crossing (−1/−4) lies 2.90 eV above the valence-band top. At the level (−3/−4) the hole is localised on a single O (one with 1 Hf and 1 Mg neighbours). Its energy is taken from the orbital that it empties, in the distorted cell with that orbital filled, since r²SCAN would spread it out, and moves with the valence-band top from r²SCAN to HSE06.", "At a charge of −4, its 6 nearest O (at first 1.97 to 2.24 Å away) move by 0.2 to 0.5 Å outwards. At a charge of −1, with one unpaired electron and 89% of the atoms' spin on two O, one O atom nearby moves 1.5 Å, and then has 1 O at 1.38 Å. At a charge of 0, one O atom nearby moves 1.8 Å, into the empty site, and then has 2 O at 1.45 to 1.50 Å. At a charge of +1, with one unpaired electron and 74% of the atoms' spin on two O, one O atom nearby moves 2.7 Å, into the empty site, and then has 2 O at 1.34 to 1.42 Å. At a charge of +2, with two unpaired electrons and 94% of the atoms' spin on four O, one O atom nearby moves 1.6 Å, and then has 1 O at 1.38 Å, while one other O atom moves 1.2 Å, and 4 atoms have between them formed 2 O–O bonds of 1.33 to 1.38 Å. At a charge of −3 the defect has the localised hole. 75% of its orbital is on one O, with 17% in all on two more O nearby. The first O's bond to Hf, of 1.87 Å, lengthens by 0.14 Å, and its bond to Mg, of 1.88 Å, lengthens by 0.05 Å.", "These energies put the crystal 42 meV per atom above its competing phases of other formulas, so it is taken as level with them, which narrows the chemical potentials' range or fixes them.", "The following capture's numbers are only for information, and aren't settled, since the energy of one of its two charges isn't. At a charge of −1 the defect can capture an electron from the conduction-band bottom, which frees 3.95 eV. The atoms then move, by 1.9 amu^½ Å in mass-weighted distance, and give 1.45 eV to phonons, so the emission peaks at 2.49 eV. Of that relaxation, 0.37 eV is the correction for the cell's size, mostly for the ions' polarisation beyond it. The motion and its forces are only those within the cell. By the forces that set off that motion, the phonons' mean energy is 75 meV, and so the Huang–Rhys factor is 19. That makes the band 0.78 eV wide at half its height in the cold, and 0.82 eV at 300 K. The two states' parabolas cross 1.1 eV up, which is the classical barrier to capture without light. Any error in HSE06's gap passes into these energies. This capture is at the level (−1/−2), 2.50 eV above the valence-band top and 3.95 eV below the conduction-band bottom. That isn't among the levels above, since the state at a charge of −2 misses being stable by 0.17 eV where it comes nearest. In that state, one O atom nearby moves 1.3 Å, and then has 1 O at 1.53 Å.", "These further numbers aren't settled. A state at a charge of +3 isn't counted, since this method can't put a further, loosely held hole on the same footing as the trapped first one. If it is counted, then by r²SCAN's own states, at +4, +3, +2, +1, 0, −1, −2, −3 and −4, without the trapped one, (+3/+2) lies 0.58 eV above the valence-band top.", "The closed shell at a charge of −2 came out unstable beside a stable open one, from whose structure it wasn't started. So a lower form or spin of it may have been missed, and its energy and levels aren't settled. With the Fermi level at the conduction-band bottom, Mg on Hf's site and a distant vacancy of Mg together cost 2.6 eV less, so there this vacancy may turn into such a pair. By this method a hole also traps itself in the perfect crystal, by 0.79 eV, so no more than the rest of its depth binds it to the defect.", "These numbers aren't settled, and are only for information. The charges that came out stable are +2, +1, 0, −1, −3 and −4. With the Fermi level at the valence-band top, the formation energy came out at 10.99 eV at a charge of −2. Counted from the valence-band top, the runs put the level (−1/−3) at 2.34 eV.", "O₂ is taken as no richer than at 1000 K and 1 bar, and all else is at 0 K. With the Fermi level less than 2.16 eV below the conduction-band bottom its energy is below zero, so it would form until it had pushed the Fermi level back.", "The size correction reaches 3.4 eV, so the energy at a charge of +4 and −4 is less sure. By this method, the last hole at a charge of +2 is bound hardly more deeply, if at all, than one that traps itself in the perfect crystal, which gains 0.79 eV with its self-interaction avoided. So it may belong or pass to the host, and that charge may not be stable. Each charge's spin was chosen at a k-point that splits degenerate levels, and in PBEsol unless another came close there, so a higher one may be the true one. Only the nearest neighbours are listed, so longer bonds may be left out. HSE06 often makes so wide a gap too narrow, by a few tenths of an eV or, in the widest, by over 2 eV, so levels may lie further from one edge or both than is given, and one just inside the true gap may be missed. The edges' error also passes into the formation energies of charged states, and of those with a shallow or localised carrier."]}, "run_times": {"this_property": ["Our DFT code, r²SCAN single point (16 atoms, 48 k-points): 11 s on 4 vCPUs (AMD EPYC).", "Our DFT code, HSE06 single point with band energies (16 atoms, 24 k-points, bands at 2 k-points): 48 s on 16 vCPUs (AMD EPYC).", "Our DFT code, r²SCAN single point with band energies (16 atoms, 96 k-points, bands at 4 k-points): 11 s on 4 vCPUs (AMD EPYC).", "Our DFT code, r²SCAN DFPT Γ-point phonons, permittivity and Born charges with their ground state (16 atoms, 48 k-points, further k-points of its own for the field's response): 34 s on 16 vCPUs (AMD EPYC).", "pydefect, finite-size charge corrections, 90 runs: 2 to 6 s each on 4 vCPUs, summing to 3.7 min.", "Its runs, timed or not, include those on the perfect crystal, and any on an element, but not those behind its hull of competing phases."]}}